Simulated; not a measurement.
{"formula": "CoCrSe4", "space_group": "P2/m", "property": "plasma frequency and Fermi velocity", "method": {"name": "r²SCAN+rVV10", "program": "The DFT code and BoltzTraP2 26.3.1", "known_error": "In our tests on 28 metals, its plasma frequencies missed the measured ones by 13% in the median and were mostly too high, most of all in the magnets Fe and FeSn, at 1.7 and 2.6 times the measured."}, "notes": ["BoltzTraP2 interpolated the bands from 1264 irreducible k-points. The sums over the Fermi surface are at 300 K, without spin–orbit coupling. The plasma frequency is Drude's, unscreened. All electrons are taken to have one mean free path λ, which isn't calculated. Correlations that make electrons heavier are left out.", "These are the figures of the magnetic order that is given, and can change much with that order.", "The remaining notes are on the crystal's structure and ground state.", "Without a U, r²SCAN+rVV10 can turn an insulating sulfide or selenide with moments into a metal, as r²SCAN did GaV₄S₈ in our tests, though most such metals had no gap in HSE06 either.", "r²SCAN+rVV10 can give a metal moments that are too large, or that the real one lacks, and can choose the wrong order."], "structure": {"cell": {"a": 5.473, "b": 3.491, "c": 5.981, "beta": 89.74}, "sites": [["Co", "1a", 0, 0, 0], ["Cr", "1f", 0, 0.5, 0.5], ["Se", "2m", 0.2572, 0, 0.6739], ["Se", "2n", 0.2408, 0.5, 0.1506]], "relaxed_in": "r²SCAN+rVV10", "starting_structure": "a calculated one from the Alexandria database"}, "values": {"plasma_frequency_eV": 3.51, "rms_fermi_velocity_1e5_m_per_s": 4.01, "resistivity_times_mean_free_path_1e-16_ohm_m2": 17.1, "lowest_plasma_frequency_eV": 2.67, "highest_plasma_frequency_eV": 4.27, "resistivity_times_mean_free_path_along_best_axis_1e-16_ohm_m2": 11.8, "resistivity_times_mean_free_path_along_worst_axis_1e-16_ohm_m2": 27.5, "spin_polarisation_of_current_percent": 21}, "ground_state": {"method": "r²SCAN+rVV10", "program": "dft", "energy_above_hull_meV_per_atom": 82, "magnetic_order": "ferromagnetic"}, "notes_on_the_results": {"notes": ["The plasma frequency is 4.27 eV along b, 3.40 along c and 2.67 along a, with a root mean square of 3.51.", "The resistivity times λ is 11.8 × 10⁻¹⁶ Ω m² along b, 18.4 at 4° from the normal to the ab plane and 27.5 at 4° from a, with a harmonic mean of 17.1.", "The mean plasma frequency is 2.73 eV for the majority spin and 2.21 eV for the minority spin, which add in squares. In these sums the two spins have 0.26 and 0.30 states per eV and atom, with root-mean-square velocities of 4.58 and 3.44 × 10⁵ m/s. With one relaxation time, the current's spin polarisation is 21%, in favour of the majority spin."]}, "run_times": {"this_property": ["r²SCAN+rVV10 single point with band energies, 6 runs (6 atoms, 960 k-points, spin-polarised): from 37 s (bands at 320 k-points) to 67 s (bands at 632 k-points) on 16 vCPUs (AMD EPYC), summing to 4.6 min.", "BoltzTraP2, band interpolation and Boltzmann transport, 3 runs (6 atoms): from 4 s (7 bands, 174 irreducible k-points) to 11 s (8 bands, 1,264 irreducible k-points) on 4 vCPUs (AMD EPYC), summing to 19 s.", "Together these used 75 vCPU-minutes."]}}